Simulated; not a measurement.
{"formula": "CsScF4", "space_group": "Cmcm", "property": "orbital make-up of the electronic states", "method": {"name": "r²SCAN, with Löwdin's projections of the states", "program": "our DFT code", "known_error": "In our tests on 61 crystals, our DFT code and VASP agreed within 0.05 eV on a centre and 1 point on a share nine times in ten, but another choice of orbitals often changes a share by 10 to 60% of itself, and typically moves a centre by 0.1 eV, or by 0.3 for an early metal's d and 0.7 for a metal's p."}, "notes": ["Our DFT code projects the states on free atoms' orbitals, made orthogonal by Löwdin's method, and our own script averages over energy, so counts and shares are approximate.", "A shell's centre is the mean energy of the middle 80% of its filled states, over all its element's atoms, and its marks are the means around their 10% and 90% points. Its count includes its share of the bonds, so a formally empty shell has one too.", "What a shell has below the lowest energy that is counted, as in the 2s bands of N, O and F, is left out, so its count can be short.", "Energies are from the valence-band top, and states are counted down to −12 eV, or −17 for Cs 5p. A shell may have gaps between its marks, so its centre is a mean and needn't be a level. Weight in a distant band can pull a mark far out, and the centre too.", "The shares of the highest filled and the lowest empty state are means over any states that are degenerate with them. Those within 0.3 eV can differ, since a flatter band nearby can outweigh that state.", "The rest of the states lies in shells that aren't named, such as most elements' outer s, or in no orbital, as between the atoms. Most metals' empty p shells aren't projected on, so their neighbours' counts and shares take in part of that weight.", "The empty d shell of Cs isn't projected on, so the other atoms' shares take in part of that weight.", "The d shell of Sc is wide enough to take in part of the neighbours' states, so its weight in the filled states can be too high.", "These states are calculated without spin–orbit coupling, which would split Cs 5p.", "The remaining notes are on the crystal's structure and ground state.", "The gap of a halide in r²SCAN is typically 25 to 35% too narrow, by our tests."], "caution": "The crystal's structure or ground state is in some doubt; see the notes after the results.", "values": {"filled_shells": {"Cs 5p": {"electrons_per_atom": 5.9, "centre_eV": -4.07, "lower_mark_eV": -4.4, "upper_mark_eV": -2.6}, "Sc 3d": {"electrons_per_atom": 1.0, "centre_eV": -1.99, "lower_mark_eV": -3.1, "upper_mark_eV": -0.9}, "F 2p": {"electrons_per_atom": 5.6, "centre_eV": -1.18, "lower_mark_eV": -2.6, "upper_mark_eV": -0.3}}, "shares_within_0.3_eV_of_the_valence_band_top_percent": {"F 2p": 93, "Sc 3d": 1, "the rest": 6}, "shares_within_0.3_eV_of_the_conduction_band_bottom_percent": {"Sc 3d": 98, "F 2p": 2}, "shares_of_the_highest_filled_state_percent": {"F 2p": 93, "the rest": 7}, "shares_of_the_lowest_empty_state_percent": {"Sc 3d": 100}}, "structure": {"cell": {"a": 4.115, "b": 13.929, "c": 8.119}, "sites": [["Cs", "4c", 0, 0.2714, 0.25], ["Sc", "4a", 0, 0, 0], ["F", "4b", 0, 0.5, 0], ["F", "4c", 0, 0.0231, 0.25], ["F", "8f", 0, 0.14, 0.537]], "relaxed_in": "r²SCAN", "starting_structure": "a calculated one, made by putting other elements into a structure from the Materials Project or the Crystallography Open Database and relaxing it with the learned potential PET-OMat"}, "ground_state": {"method": "r²SCAN", "program": "our DFT code", "energy_above_hull_meV_per_atom": 9, "magnetic_order": "none"}, "notes_on_the_results": {"notes": ["The highest energy at which Cs 5p holds most of the states is −3.64 eV, and the next band begins 0.35 eV above that.", "The remaining notes are on the crystal's structure and ground state.", "The crystal lies 9 meV per atom above another structure of this formula, one built by analogy with a form of CsVF₄, in space group Pmmn."]}, "run_times": {"this_property": ["Our DFT code, r²SCAN single point with density of states (12 atoms, 147 k-points, 1,372-point k-mesh for the density of states): 42 s on 16 vCPUs (Intel Xeon)."]}}